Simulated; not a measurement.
{"formula": "C7H9Cl4Hg2NO", "space_group": "P-1", "property": "relaxed structure and formation energy", "method": {"name": "r²SCAN+rVV10", "program": "dft", "known_error": "On molecular and organic crystals with hydrogen in our tests, none with a Hubbard U, it put 14 formation energies 0.1 eV per atom below their measured enthalpies, and made volumes 5% too small, on average. Its competing phases and elements may have used any of our builds. Put on one zero, their energies agreed within 0.13 meV per atom in nine of ten, but about one magnetic run in fifty ended in another state."}, "notes": ["The values with spin–orbit coupling rest on a further run, with no atom moved. All the others leave it out.", "The hull is built from a list of measured and predicted phases of these elements, in the same method. Most of those were relaxed by a learned potential and then loosely by DFT, which in a few left the potential's cell as it was.", "The formation energy leaves out zero-point energy, which matters with so much hydrogen.", "An organic compound can lie far above the hull and still keep, since its bonds change only over high barriers.", "The groups are judged by their atoms' distances, and leave out bonds to metals.", "A label such as H1 counts that element's sites, in the structure's order.", "Our list of phases has no other structure of this formula, so none was compared.", "The gap in r²SCAN+rVV10 is typically 20 to 30% too narrow, by our tests."], "structure": {"cell": {"a": 7.367, "b": 9.484, "c": 9.542, "alpha": 77.06, "beta": 78.83, "gamma": 87.79}, "sites": [["N", "2i", 0.2197, 0.1885, 0.0246], ["H", "2i", 0.0562, -0.0098, 0.3533], ["H", "2i", 0.0622, 0.1815, 0.2965], ["H", "2i", 0.1721, 0.8368, 0.1847], ["H", "2i", 0.2529, 0.8167, 0.9243], ["H", "2i", 0.2873, 0.2806, 0.8039], ["H", "2i", 0.3044, 0.0455, 0.7283], ["H", "2i", 0.279, 0.0979, 0.4628], ["H", "2i", 0.3885, 0.9812, 0.35], ["H", "2i", 0.5165, 0.7516, 0.6744], ["Hg", "2i", 0.2312, 0.5158, 0.5508], ["Hg", "2i", 0.2564, 0.3931, 0.0773], ["C", "2i", 0.1411, 0.0826, 0.2877], ["C", "2i", 0.1855, 0.0679, 0.1322], ["C", "2i", 0.1982, 0.9327, 0.0971], ["C", "2i", 0.2423, 0.9218, 0.9521], ["C", "2i", 0.2617, 0.1793, 0.8836], ["C", "2i", 0.2723, 0.0479, 0.8433], ["C", "2i", 0.3167, 0.0844, 0.3501], ["O", "2i", 0.4331, 0.2001, 0.2617], ["Cl", "2i", 0.0487, 0.307, 0.5583], ["Cl", "2i", 0.1394, 0.5649, 0.8192], ["Cl", "2i", 0.3667, 0.5805, 0.1622], ["Cl", "2i", 0.465, 0.7026, 0.4661]], "relaxed_in": "r²SCAN+rVV10", "before_relaxation": {"source": "a measured one from the Crystallography Open Database", "space_group": "P-1", "cell": {"a": 7.472, "b": 9.603, "c": 9.693, "alpha": 75.96, "beta": 78.87, "gamma": 87.88}, "sites": [["N", "2i", 0.2239, 0.1935, 0.0307], ["H", "2i", 0.0768, 0.0042, 0.3503], ["H", "2i", 0.0862, 0.1755, 0.2955], ["H", "2i", 0.1895, 0.8562, 0.1798], ["H", "2i", 0.2514, 0.8388, 0.9417], ["H", "2i", 0.2748, 0.2683, 0.8172], ["H", "2i", 0.293, 0.0503, 0.7562], ["H", "2i", 0.2965, 0.0998, 0.4516], ["H", "2i", 0.3944, 0.9975, 0.3513], ["H", "2i", 0.4985, 0.7636, 0.6899], ["Hg", "2i", 0.2318, 0.5194, 0.5427], ["Hg", "2i", 0.2448, 0.4002, 0.0738], ["C", "2i", 0.1549, 0.0862, 0.2902], ["C", "2i", 0.1958, 0.0735, 0.1377], ["C", "2i", 0.2073, 0.941, 0.1039], ["C", "2i", 0.2436, 0.9301, 0.964], ["C", "2i", 0.2577, 0.1827, 0.8922], ["C", "2i", 0.2686, 0.0543, 0.855], ["C", "2i", 0.3275, 0.0885, 0.3509], ["O", "2i", 0.4371, 0.2063, 0.261], ["Cl", "2i", 0.0607, 0.313, 0.5603], ["Cl", "2i", 0.1375, 0.5644, 0.8176], ["Cl", "2i", 0.3615, 0.5774, 0.1574], ["Cl", "2i", 0.4512, 0.702, 0.4609]]}}, "values": {"formation_energy_eV_per_atom": -0.349, "energy_above_hull_meV_per_atom": 179, "cohesive_energy_eV_per_atom": 4.07, "band_gap_eV": 3.28, "gap_is_direct": false, "least_direct_gap_eV": 3.32, "density_g_per_cm3": 3.47, "volume_Å3_per_atom": 13.28, "magnetic_order": "none", "formation_energy_with_spin_orbit_eV_per_atom": -0.347, "band_gap_with_spin_orbit_eV": 3.26, "least_direct_gap_with_spin_orbit_eV": 3.29, "covalent_groups_of_non_metals_per_formula_unit": {"C7H9NO": 1}, "dimensions_of_bonding": 1, "is_polar": false, "nearest_neighbours_Å": {"H–O": 0.97, "H–C": 1.08, "N–C": 1.34, "N–Hg": 2.15, "H–Cl": 2.24, "Hg–Cl": 2.34}, "neighbours": {"N": "2 C at 1.34 and 1.35 Å (121° apart) and 1 Hg at 2.15 Å", "H1, H2, H3, H4, H5, H6, H7 and H8": "1 C at 1.08 to 1.10 Å", "H9": "1 O at 0.97 Å, facing 1 Cl at 2.24 Å (O–H···Cl 159°)", "Hg1": "5 Cl at 2.41 to 3.00 Å [1 more Cl at 3.57 Å]", "Hg2": "1 N at 2.15 Å, 4 Cl (1 at 2.34 and 3 at 2.89 to 3.21 Å) and 1 O at 2.72 Å", "C1": "2 H at 1.09 and 1.10 Å (108° apart) and 2 C at 1.49 and 1.53 Å (C–C–C 111°)", "C2": "1 N at 1.35 Å and 2 C at 1.39 and 1.49 Å", "C3, C4 and C6": "1 H at 1.08 Å and 2 C at 1.38 to 1.39 Å (C–C–C 119 to 120°)", "C5": "1 H at 1.08 Å, 1 N at 1.34 Å and 1 C at 1.38 Å (N–C–C 122°)", "C7": "2 H at 1.09 Å (109° apart), 1 O at 1.42 Å and 1 C at 1.53 Å (O–C–C 109°)", "O": "1 H at 0.97 Å, 1 C at 1.42 Å and 1 Hg at 2.72 Å (C–O–Hg 113°)", "Cl1": "2 Hg at 2.42 and 2.82 Å (91° apart)", "Cl2": "3 Hg (1 at 2.66, 1 at 2.89 and 1 at 2.93 Å)", "Cl3": "2 Hg at 2.34 and 3.21 Å (92° apart)", "Cl4": "1 H at 2.24 Å (bonded to another atom) and 2 Hg at 2.41 and 3.00 Å (Hg–Cl–Hg 92°)"}, "shortest_distances_of_other_pairs_Å": {"Hg–C": 3.03, "Hg–Hg": 3.76}, "lowest_mixture_of_other_formulas": [{"formula": "C", "share_of_atoms": 0.271}, {"formula": "NH4Cl", "space_group": "P-43m", "share_of_atoms": 0.25, "formation_energy_eV_per_atom": -0.706, "structure_is_from": "the Materials Project"}, {"formula": "(H3O)Cl", "space_group": "R3m", "share_of_atoms": 0.208, "formation_energy_eV_per_atom": -0.969, "structure_is_from": "the Materials Project"}, {"formula": "HgCl", "space_group": "I4/mmm", "share_of_atoms": 0.167, "formation_energy_eV_per_atom": -0.738, "structure_is_from": "the Materials Project"}, {"formula": "CH4", "space_group": "I-43m", "share_of_atoms": 0.104, "formation_energy_eV_per_atom": -0.258, "structure_is_from": "the Materials Project"}], "energy_above_that_mixture_meV_per_atom": 179}, "measured": ["Measured at 150 K: a = 7.472 Å, b = 9.603 Å, c = 9.693 Å, α = 75.96°, β = 78.87° and γ = 87.88° (Mobin et al., Dalton transactions, 2010; COD 7025972). The relaxed volume is 3.7% smaller. In the measured cell, the relaxed fractional coordinates put every atom but H within 0.16 Å of its measured place, and every H within 0.30 Å. A measured place of H is often rough, above all where it was found with X-rays, which hardly see H and put it too near the atom that it is bonded to.", "Measured: volume 13.79 Å³/atom (150 K, diffraction)."], "notes_on_the_results": {"notes": ["DFT reaches this structure both by itself and after a learned potential has taken the relaxation's first steps. No distortion of lower symmetry was looked for, except any that an order of spins or orbitals brings, so the crystal may be unstable against one.", "Through its 5 Cl, Hg1 shares edges with 2 Hg, and corners with 2 Hg (Hg–Cl–Hg 116 to 125°). Through its 1 N, 1 O and 4 Cl, Hg2 shares edges with 2 Hg, and corners with 2 Hg (Hg–Cl–Hg 116 to 125°). That count leaves out C.", "The strongest bonds, judged by their lengths, form chains, and the shortest contact between those is H–Cl at 2.24 Å. Between atoms other than H it is Hg–Cl at 3.00 Å.", "The formation energy is relative to N₂ molecules, H₂ molecules, solid Hg, graphite, O₂ molecules and Cl₂ molecules.", "No moments survive from a start with parallel spins.", "The band gap is indirect, from a point near k = (0.03, −0.31, 0.42) to Γ. The least direct gap lies at a point near k = (0.02, −0.09, 0.04). Here k is in the reciprocal axes of the conventional cell."]}, "run_times": {"relaxation_and_ground_state": ["The learned potential PET-MAD, first guess at the structure, which DFT may not use (48 atoms): 18 s on 4 vCPUs (Intel Xeon).", "r²SCAN+rVV10 single point, 3 runs (48 atoms): from 10 s (12 k-points) to 17 s (18 k-points, spin-polarised) on 16 vCPUs (AMD EPYC), summing to 44 s.", "r²SCAN+rVV10 relaxation, 4 runs (48 atoms): from 35 s (12 k-points, 11 steps) to 71 s (18 k-points, 18 steps) on 16 vCPUs (AMD EPYC), summing to 3.2 min.", "r²SCAN+rVV10 single point with band energies, 3 runs (48 atoms, 18 k-points): from 18 s (bands at 22 k-points) to 31 s (bands at 77 k-points) on 16 vCPUs (AMD EPYC), summing to 71 s.", "r²SCAN+rVV10+SOC single point with band energies (48 atoms, 12 k-points, bands at 13 k-points): 31 s on 16 vCPUs (AMD EPYC).", "Together these used 92 vCPU-minutes."]}}